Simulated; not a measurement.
{"formula": "C5H7CdCl2N3O3", "space_group": "P-1", "property": "lattice thermal conductivity", "of": {"temperature_K": 300}, "method": {"name": "the phonons' Boltzmann equation with three-phonon, four-phonon and isotope scattering, and wave-like tunnelling between branches, on forces from r²SCAN+rVV10", "program": "The DFT code, phono3py 4.13 and FourPhonon 1.3, with our own scripts for the force constants", "known_error": "In our tests near 300 K, some in PBEsol, crystals that were too anharmonic for this method or had imaginary modes came out at 0.3 to 4 times the measured value."}, "notes": ["An element's sites are numbered in the order in which the structure lists them.", "Wavevectors q are in the reciprocal axes of the conventional cell.", "The remaining notes are on the crystal's structure and ground state.", "The gap in r²SCAN+rVV10 is typically 20 to 30% too narrow, by our tests."], "caution": "Some of these results are doubtful; see the notes after them.", "values": {"conductivity_W_per_m_K": null}, "structure": {"cell": {"a": 6.891, "b": 7.599, "c": 9.967, "alpha": 98.16, "beta": 98.75, "gamma": 110.4}, "sites": [["Cd", "2i", 0.2297, 0.0104, 0.4208], ["C", "2i", 0.1618, 0.9299, 0.1012], ["C", "2i", 0.3099, 0.5438, 0.7732], ["C", "2i", 0.3476, 0.1202, 0.1425], ["C", "2i", 0.4148, 0.6323, 0.6798], ["C", "2i", 0.4497, 0.2105, 0.0417], ["O", "2i", 0.0722, 0.8623, 0.1935], ["O", "2i", 0.1109, 0.8505, 0.9744], ["O", "2i", 0.2155, 0.4689, 0.1038], ["N", "2i", 0.3782, 0.6247, 0.9087], ["N", "2i", 0.3883, 0.1424, 0.9061], ["N", "2i", 0.4181, 0.2007, 0.2755], ["H", "2i", 0.0834, 0.3503, 0.0753], ["H", "2i", 0.1719, 0.4107, 0.7445], ["H", "2i", 0.2181, 0.5409, 0.1927], ["H", "2i", 0.2562, 0.0201, 0.873], ["H", "2i", 0.2975, 0.5599, 0.9829], ["H", "2i", 0.3631, 0.5734, 0.5695], ["H", "2i", 0.4621, 0.209, 0.8359], ["Cl", "2i", -0.0054, 0.2132, 0.4419], ["Cl", "2i", 0.45, 0.7816, 0.3768]], "relaxed_in": "r²SCAN+rVV10", "starting_structure": "a measured one from the Crystallography Open Database"}, "ground_state": {"method": "r²SCAN+rVV10", "program": "dft", "energy_above_hull_meV_per_atom": 142, "magnetic_order": "none"}, "notes_on_the_results": {"notes": ["The conductivity isn't settled, since the calculation gives its phonons a mean width of 37.0% of their frequencies, counting none as over 100%, which is too wide for the method, whose limit is 8%. That width may be the method's error, since the crystal has stiff bonds, with phonons up to 3711 cm⁻¹, and where such bonds swing, as in a molecular ion, this method can overstate four-phonon scattering. Without four-phonon scattering, whose calculated rates are unsure once they are so high, the mean width would be 4.2%. The fitted force constants give no imaginary phonon.", "Much of the heat would pass by tunnelling between modes, which this method overestimates in a crystal of weakly bound layers, chains or molecules. The solution itself came to 1.18 W/(m K), as a mean over directions. That and the figures below may be far off, and count as no values. In our tests, crystals that were too anharmonic mostly came out at 0.4 to 0.9 times their measured conductivities, but CuI at 4 times. The force constants were fitted to the forces in 142 randomly displaced supercells, with Born charges found by perturbation theory with r²SCAN.", "By direction, the solution came to 0.66 W/(m K) along a, 0.74 along b and 1.63 along c, and its principal values are 0.27, 1.44 and 1.83. The lowest lies 35° from a. The lowest isn't settled, since much of it is tunnelling between modes, which this method overestimates across weakly bound layers or chains. The middle principal value, 1.44, may be too high, since 89% of it is tunnelling between modes, which this method overestimates across weakly bound chains or molecules.", "The heat capacity is 1.77 MJ/(m³ K). In displacements as large as classical thermal motion's, the cubic forces are 14% of the harmonic ones. The strongest bonds set that figure, which says little of a loosely held atom. Over all the modes, most of which carry little heat, the phonons' widths are on average 37.0% of their frequencies, and would be 4.2% without four-phonon scattering. Four-phonon collisions make 53% of the scattering of those that carry the heat.", "Half of the heat is carried by phonons below 30 cm⁻¹, and nine tenths below 88, in a spectrum that reaches 3711 and whose widest gap runs from 1752 to 2594. Half is carried by free paths of over 3.6 nm, in modes that hold 0.53% of the heat capacity. Half is carried by phonons that are faster than 1.7 km/s, and half by those that live longer than 1.9 ps. These medians follow whichever modes still carry the heat, so more scattering can raise them.", "By frequency, in steps of 20 cm⁻¹ from zero, the shares of the heat are 16, 55, 12, 6, 2, 2, 1, 1, 0 and 1%, with 4% above 200. By branch, counted from the lowest at each wavevector, the first 6 carry 25, 27, 23, 5, 3 and 2%, and the other 120 together 16%.", "These are the 8 modes with the largest shares of the heat on this mesh of 125 wavevectors, each with its number of equivalent wavevectors, its frequency, speed and lifetime, and their joint share: branch 3 at q = (0, 0, 1/5), ×2, 30 cm⁻¹, 3.6 km/s, 5.3 ps, 8.9%; branch 2 at q = (0, 1/5, −1/5), ×2, 24 cm⁻¹, 2.3 km/s, 6.5 ps, 5.8%; branch 1 at q = (0, 0, 1/5), ×2, 8 cm⁻¹, 1.3 km/s, 20 ps, 4.4%; branch 2 at q = (0, 1/5, 1/5), ×2, 30 cm⁻¹, 2.3 km/s, 5.7 ps, 4.2%; branch 3 at q = (0, 1/5, 0), ×2, 36 cm⁻¹, 3.1 km/s, 2.0 ps, 3.6%; branch 1 at q = (−1/5, 1/5, 1/5), ×2, 22 cm⁻¹, 2.0 km/s, 5.0 ps, 3.2%; branch 1 at q = (1/5, 0, 0), ×2, 17 cm⁻¹, 1.8 km/s, 4.5 ps, 2.8%; branch 3 at q = (1/5, 0, 0), ×2, 36 cm⁻¹, 2.8 km/s, 1.6 ps, 2.4%. The modes nearest Γ also stand for the longer waves that the mesh misses, so their shares, and those of the lowest frequencies, depend on the mesh. The four-phonon rates are sampled at random, so the lifetime and share of a mode that is scattered mostly that way can be far off.", "It would be 30% higher without four-phonon scattering, the same with one isotope of each element, and the same by relaxation times. Tunnelling between modes gives 88% of it, or 1.0 W/(m K), which is left out of the shares of the heat above. Our own correction for the longest sound waves, which phono3py's mesh samples poorly, gives 2% of the conductivity. In grains of 100 nm, whose walls scatter every phonon, it is 1.17 W/(m K), or 99% as much. That includes 1.0 W/(m K) of tunnelling, which was calculated again with the walls' scattering added to the modes' widths. Of the heat in those grains, tunnelling aside, half is carried below 31 cm⁻¹ and nine tenths below 93, and the lowest three branches carry 73%. Tunnelling isn't calculated again for the mean values without four-phonon scattering and with one isotope of each element, but is held at 1.0 W/(m K).", "By the fitted force constants, the lowest optical mode at Γ is 46 cm⁻¹, with 41% of its kinetic energy on Cd, 19% on C, 15% on O, 13% on N and 11% on Cl; and the lowest mode of the waves that double the cell, at q = (0, 0, 1/2), is 17 cm⁻¹, with 54% of its kinetic energy on Cd and 30% on Cl (16% on Cl1 and 14% on Cl2). Under 40 cm⁻¹ the fit can be off by tens of cm⁻¹, and can hide a weak instability. A mode can be low because its atoms are heavy, so these shares needn't show which atom is held most loosely.", "At 300 K its phonons are strongly damped. Heat then also shifts their frequencies, which is left out, and can change the value by a third or more. The widths and the four-phonon share may be too high, and the conductivity too low, since the crystal has stiff bonds, with phonons up to 3711 cm⁻¹, and where such bonds swing, as in a molecular ion, this method can overstate four-phonon scattering. Hydrogen's zero-point motion is large, and its effect on the force constants is left out. In our test, r²SCAN gave LiH 1.5 times its measured conductivity, and NaH 3 times a pressed pellet's.", "In its harmonic spectrum, by frozen waves, a mode at Γ or on the zone's boundary is too soft, beside the calculation's noise, to be sure of its frequency or that it's real."]}, "run_times": {"this_property": ["Drawing of randomly displaced supercells: 11 s on 4 vCPUs (Intel Xeon).", "r²SCAN+rVV10 single point, 146 runs: from 5 s (126 atoms, 2 k-points) to 57 s (168 atoms, 4 k-points) on 16 vCPUs, summing to 39 min.", "r²SCAN DFPT permittivity and Born charges with their ground state (42 atoms, 40 k-points, further k-points of its own for the field's response): 22 s on 16 vCPUs (AMD EPYC).", "phono3py and FourPhonon, phonon Boltzmann transport with three-phonon scattering and randomly sampled four-phonon processes, after a fit of force constants to given forces (42 atoms, 125 three-phonon q-points): 2.0 h on 16 vCPUs (Intel Xeon).", "Together these used 42 vCPU-hours."]}}